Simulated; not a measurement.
{"formula": "KPbPtBr6", "space_group": "P1", "property": "magnetic ground state among collinear orders", "method": {"name": "r²SCAN+rVV10", "program": "dft", "known_error": "On insulators without a U in our tests, it told rightly whether a magnet has a net moment or is an antiferromagnet in 124 of 135, missed measured ordered moments by 0.4 μB on average, and gave an order to 9 of 22 that really have none. Its competing phases and elements may have used any of our builds. Put on one zero, their energies agreed within 0.13 meV per atom in nine of ten, but about one magnetic run in fifty ended in another state."}, "notes": ["The moments are spins alone, and a site's is that within a sphere whose radius is about 0.4 of its atom's shortest bond.", "A label such as Br3 counts that element's sites, in the structure's order.", "The values with spin–orbit coupling rest on a further run, with no atom moved and the spins started along c. All the others leave it out.", "Without a U, the gap in r²SCAN+rVV10 of a compound with moments on an open d shell can be several times too narrow.", "The magnetic orders were compared without spin–orbit coupling, which is strong on Pt, and can change which is lowest."], "caution": "Some of these results are doubtful; see the notes after them.", "values": {"magnetic_order": "antiferromagnetic", "kind_of_order_is_decided_in_this_method": true, "net_moment_μB_per_formula_unit": 0.0, "site_moments_μB": {"Pt": [0.48, -0.48], "Br3": [0.16, -0.16], "Br4": [0.14, -0.14]}, "with_spin_orbit": {"sizes_of_spin_moments_μB": {"Pt": 0.47, "Br": {"from": 0.0, "to": 0.15}}}, "without_it_on_the_same_k_points": {"sizes_of_spin_moments_μB": {"Pt": 0.48, "Br": {"from": 0.0, "to": 0.16}}}, "list_of_orders": [{"order": "the ground state's order (spins opposed in none of the Pt–Pt pairs at 6.33 Å, none at 7.09 Å and all at 7.26 Å)", "energy_meV_per_magnetic_atom": -4.5}, {"order": "spins opposed in all of the Pt–Pt pairs at 6.33 Å, none at 7.09 Å and all at 7.26 Å", "energy_meV_per_magnetic_atom": -4.1}, {"order": "spins opposed in none of the Pt–Pt pairs at 6.33 Å, all at 7.09 Å and all at 7.26 Å", "energy_meV_per_magnetic_atom": -3.4}, {"order": "spins opposed in all of the Pt–Pt pairs at 6.33 Å, all at 7.09 Å and none at 7.26 Å", "energy_meV_per_magnetic_atom": -2.7}, {"order": "parallel spins", "energy_meV_per_magnetic_atom": 0}]}, "structure": {"cell": {"a": 6.328, "b": 7.086, "c": 7.26, "alpha": 61.73, "beta": 69.66, "gamma": 79.57}, "sites": [["K", "1a", 0, 0, 0], ["Pb", "1a", 0.294, 0.3414, 0.2252], ["Pt", "1a", 0.1859, 0.6677, 0.6031], ["Br", "1a", 0.413, 0.3398, 0.6196], ["Br", "1a", 0.418, 0.7478, 0.7693], ["Br", "1a", 0.4524, 0.9216, 0.1821], ["Br", "1a", 0.9053, 0.4452, 0.0353], ["Br", "1a", 0.945, 0.5731, 0.456], ["Br", "1a", 0.9537, 0.9997, 0.5707]], "relaxed_in": "r²SCAN+rVV10", "starting_structure": "a calculated one from the Alexandria database"}, "ground_state": {"method": "r²SCAN+rVV10", "program": "dft", "energy_above_hull_meV_per_atom": 69}, "notes_on_the_results": {"notes": ["By their coarse meshes of k-points, the list's energies can be several meV off.", "Spins are parallel out to 7.09 Å, and opposed in all of the Pt–Pt pairs at 7.26 Å and in all at 7.36 Å. The spins form alternating (001) layers, 6.1 Å apart. With its spins parallel, the net moment is 1.00 μB per formula unit, which counts the spin outside the spheres too.", "This is the lowest state found from 13 collinear starts. The list's distances and energies, per Pt, are from rougher runs with fewer k-points, on the structure relaxed from parallel spins. With the full k-points, and relaxed only where that promised a gain, this state lies 4.4 meV per Pt below parallel spins. Relaxing this order promised next to no gain, so its structure is the one to which the parallel start relaxed. The list leaves out further states, from −2.6 up."]}}